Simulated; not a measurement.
{"about": "The threshold displacement energy is the least kinetic energy that one atom of a crystal has to be given for a defect to be left behind. It decides which ions and electrons damage the crystal in plasma etching, ion implantation and electron microscopy, and it depends strongly on the direction of the kick.", "case": "N, bonded to 3 B, in BN (hexagonal BN structure), kicked in one direction (random direction 5, along [0 −1 1 0.32], 63° from pointing at a bonded neighbour)", "series": ["Displacing N, bonded to 3 B, in BN (hexagonal BN structure), as the kick's direction (indexed in hexagonal axes) changes", "Displacing an atom X, bonded to 3 A, in crystals AX of the hexagonal BN structure, with the kick's direction fixed (random direction 5, along [0 −1 1 0.32], 63° from pointing at a bonded neighbour), as the crystal changes"], "method": "Born–Oppenheimer molecular dynamics in r²SCAN, in VASP (plane waves to 400 eV, the PAW files B_GW, N_GW_new, the Γ point alone, no spin, and Gaussian smearing of 0.1 eV), in a cell of 192 atoms at the lattice constants of r²SCAN+rVV10. One atom of the relaxed crystal is given the kick, and our own velocity Verlet integrator moves the atoms on VASP's forces. Friction on the half of the atoms that lie farthest from the kick stands in for the rest of the crystal. A trajectory ends once every atom is back on a site of its own element, though not necessarily its first one, or once the damage has stopped changing. What is left is then relaxed, and counts as damage if an atom is still out of place and the cell lies over 0.5 eV above the perfect one. The kick is raised in strides of 20%, or more while no atom gets far, and the first stride that leaves damage is halved. Where an atom first went over 1.8 bonds and came back, at under two thirds of the threshold, the kicks 9.5% on either side are tried too. This is the bulk crystal, in which the next layer stops an atom that would leave a monolayer.", "limits": "The nuclei are classical and start at rest, with no thermal or zero-point motion, which would blur the threshold. The electrons stay in their lowest state without spin, so excited states and doping play no part. The cell as a whole is neutral, though a vacancy and an interstitial in it can take opposite charges. Damage counts as lasting if it's still there at the end, however small the barrier to its healing, so much of it may not survive at room temperature. A stronger kick doesn't always leave more damage, and a narrow window of damage can be missed between the kicks that were tried, or below them.", "tests_of_the_method": "The cell's size, the friction and the rules for ending a trajectory were tested without DFT, on 180 thresholds in eight classical models of Si, diamond, SiC, GaN, CdTe, quartz and MgO, against longer runs in cells of about 4,000 atoms with no friction, and with the damage relaxed in both. Of the thresholds for any damage, 60% were the same and 86% within 20%, but 8% differed by over a factor of 1.5, and those for a vacancy and an interstitial did about as well. In the same models a search in steps of 9.5% found a lower window of damage in a tenth of the cases, a median 30% lower. The PAW files' errors at short range are from two free atoms' energy in r²SCAN, in VASP at 400 eV, less that with all electrons, in PySCF. Of 24 relaxed vacancy–interstitial pairs that were drawn at random (in Al2O3, AlN, GaAs, Ge, MgO, Si3N4, SiC, SiGe, SiO2), and run for 0.5 ps at about 250 K, 24 lasted. ", "lab_check": "In crystals of this sort these thresholds haven't been checked against measurements. In oxides, the same method's least thresholds for O came out 60% and 72% under two measured ones.", "crystal_in_r²SCAN": {"name": "BN (hexagonal BN structure)", "axes_in_which_directions_are_indexed_Å": {"a": [2.498, 0.0, 0.0], "b": [-1.249, 2.164, 0.0], "c": [0.0, 0.0, 6.498]}, "volume_per_atom_Å³": 8.78, "masses_Da": {"B": 10.81, "N": 14.01}, "shortest_distance_between_the_supercell's_images_Å": 13.0, "the_struck_atom's_bonds_Å": {"B": [1.44, 1.44, 1.44]}, "note": "The cell, and so its axes and volume, are r²SCAN+rVV10's.", "the_struck_atom's_Bader_charge": -2.21, "mean_Bader_charges": {"B": 2.21, "N": -2.22}}, "direction": {"name": "random direction 5, along [0 −1 1 0.32], 63° from pointing at a bonded neighbour", "unit_vector": [-0.003, -0.902, 0.431], "atoms_near_its_line": [{"element": "B", "ahead_Å": 0.65, "aside_Å": 1.29}, {"element": "B", "ahead_Å": 0.65, "aside_Å": 1.29}, {"element": "B", "ahead_Å": 2.6, "aside_Å": 1.24}]}, "threshold_displacement_energy_in_r²SCAN": {"for_any_lasting_damage": {"eV": 23.7, "between_eV": [22.6, 24.8]}, "for_a_vacancy_and_an_interstitial": {"eV": 23.7, "between_eV": [22.6, 24.8]}, "about": "Each is the middle of the two kicks that it lies between. The second needs an empty site: one that is left over when as many sites as possible are each given an atom of their own, within 0.8 of their shortest bond, or 0.65 for an atom of another element that has a nearer site. The second is usually sought up to three times the first, or 153 eV. The first also counts switched bonds and swapped atoms, if they cost over 0.5 eV. Either counts damage among any of the crystal's elements, and not only the struck one."}, "kicks_tried_in_r²SCAN": [{"kick_eV": 11.9, "outcome": "no damage: the crystal healed", "farthest_move_of_the_struck_atom_Å": 1.24, "most_kinetic_energy_of_another_atom_eV": 0.6, "fs": 61, "steps": 34, "drift_in_energy_as_percent_of_the_kick": 0.9}, {"kick_eV": 14.3, "outcome": "no damage: the crystal healed", "farthest_move_of_the_struck_atom_Å": 1.45, "most_kinetic_energy_of_another_atom_eV": 0.9, "fs": 63, "steps": 37, "drift_in_energy_as_percent_of_the_kick": 0.5}, {"kick_eV": 17.2, "outcome": "no damage: the crystal healed", "farthest_move_of_the_struck_atom_Å": 1.7, "most_kinetic_energy_of_another_atom_eV": 1.3, "fs": 65, "steps": 40, "drift_in_energy_as_percent_of_the_kick": 0.2}, {"kick_eV": 20.6, "outcome": "no damage: the crystal healed", "farthest_move_of_the_struck_atom_Å": 2.0, "most_kinetic_energy_of_another_atom_eV": 1.7, "fs": 82, "steps": 54, "drift_in_energy_as_percent_of_the_kick": 0.3}, {"kick_eV": 22.6, "outcome": "no damage: the crystal healed", "farthest_move_of_the_struck_atom_Å": 2.28, "most_kinetic_energy_of_another_atom_eV": 2.1, "fs": 116, "steps": 73, "drift_in_energy_as_percent_of_the_kick": -0.2}, {"kick_eV": 24.8, "outcome": "damage (empty sites: 1 N; atoms between sites or sharing one: 1 N)", "farthest_move_of_the_struck_atom_Å": 4.14, "most_kinetic_energy_of_another_atom_eV": 1.3, "stored_energy_eV": 11.08, "fs": 191, "steps": 86, "drift_in_energy_as_percent_of_the_kick": -0.3}], "course_of_the_weakest_damaging_kick_in_r²SCAN": {"kick_eV": 24.8, "columns": ["fs", "the struck atom's distance from its site, Å", "its kinetic energy, eV", "the cell's potential energy, eV"], "rows": [[2.43, 0.44, 21.63, 3.17], [3.67, 0.65, 19.08, 5.58], [5.63, 0.95, 15.27, 9.01], [7.78, 1.24, 11.64, 12.06], [12.04, 1.69, 7.33, 14.73], [17.4, 2.14, 5.1, 15.62], [27.12, 2.71, 1.34, 19.96], [38.7, 3.08, 1.34, 18.6], [58.19, 3.57, 0.97, 18.41], [86.5, 3.91, 0.26, 17.63], [129.66, 3.72, 0.12, 15.58]], "highest_potential_energy": {"eV": 20.18, "as_percent_of_the_kick": 81, "fs": 29.0, "the_struck_atom's_distance_from_its_site_Å": 2.79}, "most_kinetic_energy_of_another_atom": {"element": "B", "eV": 1.27, "fs": 46.4}, "closest_approaches_Å": {"B–B": 2.2, "B–N": 1.3, "N–N": 1.44}, "error_of_the_PAW_files_for_two_free_atoms_that_close_as_percent_of_the_kick": {"B–N": 0.0, "N–N": 0.1}}, "what_it_leaves_in_r²SCAN": {"kick_eV": 24.8, "the_struck_atom_ends": "between sites, 3.9 Å from its start", "empty_sites": [{"element": "N", "from_the_struck_atom's_site_Å": 0.0}], "atoms_out_of_place": 1, "those_atoms": [{"atom": "the struck N (number 2)", "moved_Å": 3.93, "nearest_site": "N", "from_that_site_Å": 1.56, "from_the_nearest_empty_site_or_its_periodic_image_Å": 3.93, "neighbours_Å": [["B", 1.45], ["B", 1.52], ["N", 1.57]]}], "atoms_that_took_a_like_atom's_site": 0, "stored_energy_eV": 11.08, "stored_as_percent_of_the_kick": 45}, "energies_by_method": {"about": "Single points in VASP, without spin, on the r²SCAN structures from the kick of 24.8 eV, each less the perfect cell's energy in the same method. They show how far the methods agree on the energies behind the threshold, and aren't thresholds themselves.", "potential_energy_of_its_highest_frame": {"r²SCAN": {"eV": 20.18}, "PBEsol": {"eV": 18.89, "percent_over_r²SCAN": -6.4}, "RPBE": {"eV": 19.08, "percent_over_r²SCAN": -5.5}, "HSE06": {"eV": 20.55, "percent_over_r²SCAN": 1.8}, "with_other_settings": {"r²SCAN on four k-points": {"eV": 20.2, "percent_over_r²SCAN": 0.1}}, "the_methods_agree_on_its_sign": true}, "energy_stored_in_the_relaxed_damage": {"r²SCAN": {"eV": 11.08}, "PBEsol": {"eV": 10.37, "percent_over_r²SCAN": -6.4}, "RPBE": {"eV": 10.56, "percent_over_r²SCAN": -4.6}, "HSE06": {"eV": 11.26, "percent_over_r²SCAN": 1.6}, "with_other_settings": {"r²SCAN on four k-points": {"eV": 11.11, "percent_over_r²SCAN": 0.3}}, "the_methods_agree_on_its_sign": true}, "spin": "In r²SCAN, a start from parallel moments on the atoms around the damage finds no lower state with spin."}, "projectiles_from_r²SCAN's_threshold_for_any_damage": {"about": "The least energy with which each could hand a free atom of this element 23.7 eV, in one head-on collision. These aren't a real ion's thresholds: it loses energy on its way in and pushes on several atoms at once, but in a compound can hand on more by way of another element's atom.", "ions_eV": {"H": 94.6, "He": 34.3, "B": 24.1, "F": 24.3, "Ar": 30.8, "As": 44.6, "Xe": 68.0}, "electron_keV": 134.0}, "structures": {"about": "Lengths are in Å, positions are Cartesian, and atoms are counted from 0.", "primitive_cell": {"symbols": ["B", "B", "N", "N"], "cell": [[2.4985, 0.0, 0.0], [-1.2492, 2.1637, 0.0], [0.0, 0.0, 6.4979]], "positions": [[0.0, 1.4425, 1.6245], [1.2492, 0.7212, 4.8734], [0.0, 1.4425, 4.8734], [1.2492, 0.7212, 1.6245]]}, "struck_atom_of_the_primitive_cell": 2, "supercell_in_primitive_vectors": [[0, 0, 2], [5, 4, 1], [-1, 4, 1]], "struck_atom_of_the_supercell": {"number": 2, "starts_at": [0.0, 1.442, 4.873]}, "supercell_after_the_kick_of_24.8_eV": {"symbols": ["B", "B", "N", "N", "B", "B", "N", "N", "B", "B", "N", "N", "B", "B", "N", "N", "B", "B", "N", "N", "B", "B", "N", "N", "B", "B", "N", "N", "B", "B", "N", "N", "B", "B", "N", "N", "B", "B", "N", "N", "B", "B", "N", "N", "B", "B", "N", "N", "B", "B", "N", "N", "B", "B", "N", "N", "B", "B", "N", "N", "B", "B", "N", "N", "B", "B", "N", "N", "B", "B", "N", "N", "B", "B", "N", "N", "B", "B", "N", "N", "B", "B", "N", "N", "B", "B", "N", "N", "B", "B", "N", "N", "B", "B", "N", "N", "B", "B", "N", "N", "B", "B", "N", "N", "B", "B", "N", "N", "B", "B", "N", "N", "B", "B", "N", "N", "B", "B", "N", "N", "B", "B", "N", "N", "B", "B", "N", "N", "B", "B", "N", "N", "B", "B", "N", "N", "B", "B", "N", "N", "B", "B", "N", "N", "B", "B", "N", "N", "B", "B", "N", "N", "B", "B", "N", "N", "B", "B", "N", "N", "B", "B", "N", "N", "B", "B", "N", "N", "B", "B", "N", "N", "B", "B", "N", "N", "B", "B", "N", "N", "B", "B", "N", "N", "B", "B", "N", "N", "B", "B", "N", "N"], "cell": [[0.0, 0.0, 12.9958], [7.4954, 8.6549, 6.4979], [-7.4954, 8.6549, 6.4979]], "positions": [[0.0, 1.42, 1.62], [1.26, 0.73, 4.9], [-0.01, -2.05, 6.69], [1.25, 0.7, 1.61], [0.0, 1.44, 8.17], [1.25, 0.75, 11.37], [0.0, 1.47, 11.38], [1.26, 0.73, 8.18], [-1.25, 3.6, 8.11], [0.0, 2.91, 11.38], [-1.25, 3.63, 11.38], [0.0, 2.88, 8.13], [-1.25, 3.59, 14.64], [0.0, 2.86, 17.89], [-1.23, 3.58, 17.88], [0.0, 2.87, 14.64], [-2.5, 5.76, 8.09], [-1.25, 5.08, 11.38], [-2.5, 5.8, 11.37], [-1.25, 5.03, 8.09], [-2.5, 5.75, 14.65], [-1.24, 5.05, 17.87], [-2.49, 5.77, 17.87], [-1.25, 5.03, 14.65], [-3.75, 7.91, 8.1], [-2.5, 7.24, 11.37], [-3.75, 7.96, 11.36], [-2.5, 7.19, 8.1], [-3.74, 7.92, 14.64], [-2.49, 7.22, 17.87], [-3.74, 7.95, 17.87], [-2.5, 7.2, 14.63], [-5.0, 10.08, 8.12], [-3.75, 9.4, 11.37], [-5.02, 10.13, 11.37], [-3.75, 9.35, 8.12], [-4.98, 10.1, 14.64], [-3.74, 9.4, 17.86], [-4.99, 10.12, 17.87], [-3.74, 9.36, 14.62], [1.25, 3.6, 8.11], [2.51, 2.91, 11.37], [1.25, 3.63, 11.38], [2.5, 2.88, 8.1], [1.25, 3.59, 14.64], [2.51, 2.91, 17.87], [1.23, 3.58, 17.88], [2.49, 2.87, 14.65], [0.0, 5.76, 8.1], [1.25, 5.08, 11.38], [0.0, 5.8, 11.38], [1.25, 5.03, 8.09], [0.0, 5.75, 14.64], [1.24, 5.05, 17.88], [0.0, 5.77, 17.87], [1.25, 5.03, 14.65], [-1.25, 7.92, 8.11], [0.0, 7.24, 11.38], [-1.25, 7.96, 11.38], [0.0, 7.19, 8.1], [-1.25, 7.92, 14.62], [0.0, 7.22, 17.86], [-1.25, 7.94, 17.85], [0.0, 7.2, 14.63], [-2.5, 10.08, 8.14], [-1.25, 9.4, 11.38], [-2.51, 10.12, 11.38], [-1.25, 9.35, 8.12], [-2.49, 10.08, 14.59], [-1.25, 9.39, 17.83], [-2.5, 10.12, 17.83], [-1.25, 9.36, 14.59], [-3.74, 12.25, 14.58], [-2.49, 11.56, 17.8], [-3.74, 12.29, 17.83], [-2.5, 11.53, 14.57], [-3.75, 12.24, 21.16], [-2.5, 11.56, 24.37], [-3.75, 12.28, 24.37], [-2.51, 11.51, 21.17], [2.5, 5.76, 8.09], [3.76, 5.08, 11.34], [2.5, 5.8, 11.37], [3.75, 5.04, 8.07], [2.5, 5.75, 14.66], [3.75, 5.07, 17.87], [2.49, 5.77, 17.88], [3.74, 5.03, 14.68], [1.25, 7.92, 8.11], [2.5, 7.24, 11.36], [1.25, 7.96, 11.37], [2.5, 7.2, 8.09], [1.25, 7.92, 14.62], [2.49, 7.22, 17.87], [1.25, 7.94, 17.86], [2.5, 7.2, 14.64], [0.0, 10.08, 8.13], [1.25, 9.4, 11.37], [0.0, 10.12, 11.38], [1.25, 9.35, 8.12], [0.0, 10.08, 14.58], [1.25, 9.39, 17.83], [0.0, 10.11, 17.8], [1.25, 9.36, 14.6], [-1.25, 12.25, 14.56], [0.0, 11.56, 17.74], [-1.25, 12.28, 17.72], [0.0, 11.52, 14.55], [-1.26, 12.24, 21.17], [0.0, 11.56, 24.37], [-1.25, 12.28, 24.37], [0.0, 11.51, 21.15], [-2.49, 14.41, 14.57], [-1.23, 13.73, 17.7], [-2.48, 14.47, 17.81], [-1.25, 13.69, 14.55], [-2.49, 14.39, 21.16], [-1.25, 13.73, 24.35], [-2.5, 14.44, 24.37], [-1.27, 13.66, 21.17], [3.75, 7.92, 8.09], [5.01, 7.26, 11.37], [3.76, 7.97, 11.36], [5.0, 7.2, 8.08], [3.74, 7.92, 14.65], [5.0, 7.23, 17.87], [3.74, 7.95, 17.87], [4.99, 7.2, 14.67], [2.5, 10.08, 8.14], [3.75, 9.4, 11.37], [2.51, 10.12, 11.38], [3.75, 9.36, 8.11], [2.49, 10.08, 14.6], [3.74, 9.4, 17.87], [2.5, 10.12, 17.84], [3.74, 9.36, 14.63], [1.25, 12.25, 14.56], [2.49, 11.56, 17.81], [1.25, 12.28, 17.73], [2.5, 11.53, 14.57], [1.25, 12.24, 21.17], [2.5, 11.56, 24.37], [1.25, 12.28, 24.37], [2.51, 11.51, 21.17], [0.0, 14.41, 14.56], [1.23, 13.73, 17.71], [0.0, 14.44, 17.6], [1.25, 13.69, 14.55], [0.0, 14.36, 20.81], [1.25, 13.73, 24.35], [0.0, 14.45, 24.36], [1.27, 13.66, 21.16], [-1.25, 16.57, 14.58], [0.0, 15.81, 18.27], [-1.23, 16.66, 17.94], [0.0, 15.85, 14.55], [-1.29, 16.61, 21.17], [0.0, 15.89, 24.36], [-1.25, 16.61, 24.35], [0.0, 15.93, 21.11], [5.0, 10.08, 8.12], [6.23, 9.38, 11.4], [5.02, 10.13, 11.37], [6.25, 9.36, 8.11], [4.98, 10.1, 14.64], [6.24, 9.4, 17.87], [4.99, 10.12, 17.88], [6.23, 9.38, 14.69], [3.74, 12.25, 14.58], [4.99, 11.57, 17.87], [3.74, 12.29, 17.84], [4.99, 11.53, 14.61], [3.75, 12.24, 21.16], [4.99, 11.56, 24.37], [3.75, 12.28, 24.37], [5.0, 11.52, 21.14], [2.49, 14.41, 14.57], [3.73, 13.74, 17.85], [2.49, 14.47, 17.82], [3.75, 13.69, 14.57], [2.49, 14.39, 21.16], [3.75, 13.72, 24.37], [2.5, 14.44, 24.37], [3.75, 13.68, 21.17], [1.25, 16.57, 14.58], [2.48, 15.91, 17.87], [1.23, 16.66, 17.94], [2.5, 15.85, 14.58], [1.29, 16.61, 21.16], [2.5, 15.89, 24.36], [1.25, 16.61, 24.35], [2.5, 15.85, 21.15]]}}, "run_times": ["r²SCAN+rVV10 relaxation of the crystal's own cell in VASP (4 atoms): 203 s on 16 vCPUs (Intel Xeon).", "r²SCAN relaxation in VASP (192 atoms): 272 s on 32 vCPUs (Intel Xeon).", "a leg of a r²SCAN trajectory in VASP, 6 runs (192 atoms): 1,296 to 3,422 s each on 32 vCPUs (AMD EPYC).", "r²SCAN relaxation after a trajectory, in VASP (192 atoms): 409 s on 32 vCPUs (Intel Xeon).", "single points in VASP (r²SCAN, PBEsol, RPBE), 3 runs (192 atoms): 132 to 202 s each on 32 vCPUs (AMD EPYC, Intel Xeon).", "single point in VASP (r²SCAN), 4 runs (192 atoms): 182 to 555 s each on 32 vCPUs (AMD EPYC, Intel Xeon).", "single points in VASP (r²SCAN, HSE06), 3 runs (192 atoms): 625 to 795 s each on 32 vCPUs (AMD EPYC, Intel Xeon).", "r²SCAN single point in VASP, with Bader's charges by critic2 (192 atoms): 228 s on 32 vCPUs (AMD EPYC)."]}